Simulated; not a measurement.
{"formula": "Th3N4", "space_group": "R-3m", "property": "surface energy and band edges", "of": {"face": "(0 0 0 1)", "termination": "N, with Th at 0.58 Å beneath it as cut"}, "method": {"name": "r²SCAN on a slab, with HSE06 for the band edges that are marked so", "program": "dft", "known_error": "In our tests on ten faces, ionisation energies were on average 0.4 eV off in HSE06 and 0.8 in r²SCAN, and up to 1.1 and 1.7 too low (MgO), and seven faces' affinities 0.3 and 0.4 eV off on average, and up to 0.9 and 1.2; the surface energy is untested."}, "notes": ["The cut breaks 15.4 Th–N (2.45 Å) bonds per nm², for the two new faces together.", "The slab is bare and stoichiometric. A learned potential (PET-OMat) chose its cut and starting positions, from which r²SCAN relaxed it, with its middle held. A reconstruction may have been missed.", "The values leave out spin–orbit coupling.", "The remaining notes are on the crystal's structure and ground state.", "The gap in r²SCAN is typically 20 to 30% too narrow, by our tests."], "structure": {"cell": {"a": 3.874, "c": 27.468}, "sites": [["Th", "3a", 0, 0, 0], ["Th", "6c", 0, 0, 0.2219], ["N", "6c", 0, 0, 0.1325], ["N", "6c", 0, 0, 0.377]], "relaxed_in": "r²SCAN", "starting_structure": "a measured one from the Crystallography Open Database", "slab": {"atoms": 21, "thickness_A": 27.5, "surface_cell": {"a": 3.87, "b": 3.87, "gamma": 120.0}}}, "values": {"surface_energy_J_per_m2": 1.1, "ionisation_energy_eV": 4.42, "electron_affinity_eV": 2.64, "ionisation_energy_hse06_eV": 4.86, "electron_affinity_hse06_eV": 2.47, "gap_at_face_eV": 1.78, "tensile_surface_stress_averaged_over_directions_N_per_m": 3.6, "outer_atoms_move_out_from_slab_middle_A": {"N": -0.09}}, "ground_state": {"method": "r²SCAN", "program": "dft", "energy_above_hull_meV_per_atom": 0, "magnetic_order": "none"}, "run_times": {"this_property": ["The learned potential PET-OMat, first guess at the structure, which DFT may not use (7 atoms): 10 s on 4 vCPUs (AMD EPYC).", "The learned potential PET-OMat, screening and relaxations of candidate slabs, 3 runs (at most 128 atoms): from 19 s (1 face) to 3.9 min (13 faces) on 16 vCPUs, summing to 5.2 min.", "r²SCAN relaxation in a fixed cell, 2 runs (cell with vacuum, 5 steps): 14 s (14 atoms, 25 k-points) and 36 s (28 atoms, 10 k-points) on 4 vCPUs (AMD EPYC).", "r²SCAN relaxation in a fixed cell, 4 runs (cell with vacuum): from 9 s (21 atoms, 25 k-points, 2 steps) to 31 s (42 atoms, 18 k-points, 7 steps) on 16 vCPUs (AMD EPYC), summing to 89 s.", "r²SCAN single point, 9 runs: from 9 s (14 atoms, 16 k-points, cell with vacuum) to 44 s (28 atoms, 12 k-points, cell with vacuum) on 4 vCPUs, summing to 3.4 min.", "r²SCAN single point, 3 runs (cell with vacuum): from 20 s (42 atoms, 12 k-points) to 35 s (42 atoms, 24 k-points) on 16 vCPUs (AMD EPYC), summing to 76 s.", "r²SCAN single point with band energies, 3 runs (cell with vacuum): from 13 s (21 atoms, 36 k-points, bands at 16 k-points) to 51 s (42 atoms, 24 k-points, bands at 24 k-points) on 16 vCPUs (AMD EPYC), summing to 1.7 min.", "r²SCAN single point with band energies, 2 runs (7 atoms, bands at 1 k-point): 6 s (100 k-points) and 6 s (64 k-points) on 4 vCPUs (AMD EPYC).", "HSE06 single point with band energies (7 atoms, 100 k-points, bands at 2 k-points): 14 s on 16 vCPUs (AMD EPYC).", "HSE06 single point, 3 runs (cell with vacuum): from 14 s (14 atoms, 16 k-points) to 67 s (28 atoms, 8 k-points) on 16 vCPUs (AMD EPYC), summing to 2.4 min.", "Together these used 3.6 vCPU-hours.", "These runs were for 3 cuts of its faces together."]}}